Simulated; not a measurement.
{"formula": "Mg2Zn", "space_group": "I4/mcm", "property": "orbital make-up of the electronic states", "method": {"name": "r²SCAN, with Löwdin's projections of the states", "program": "our DFT code", "known_error": "In our tests on 61 crystals, our DFT code and VASP agreed within 0.05 eV on a centre and 1 point on a share nine times in ten, but another choice of orbitals often changes a share by 10 to 60% of itself, and typically moves a centre by 0.1 eV, or by 0.3 for an early metal's d and 0.7 for a metal's p."}, "notes": ["Our DFT code projects the states on free atoms' orbitals, made orthogonal by Löwdin's method, and our own script averages over energy, so counts and shares are approximate.", "A shell's centre is the mean energy of the middle 80% of its filled states, over all its element's atoms, and its marks are the means around their 10% and 90% points. Its count includes its share of the bonds, so a formally empty shell has one too.", "In our tests against measurement (in arXiv:1505.05245 and arXiv:2007.11150), r²SCAN put the d states of Zn and Cd 1.6 to 3.2 eV too high.", "Energies are from the Fermi level, and states are counted down to −17 eV. A shell may have gaps between its marks, so its centre is a mean and needn't be a level. Weight in a distant band can pull a mark far out, and the centre too.", "Densities of states are of both spins, and are converged to about 5%, except beside narrow peaks and in dips. Those at the Fermi level are averaged over about 0.1 eV, so beside a steep edge they take in its tail."], "caution": "Some of these results are doubtful; see the notes after them.", "structure": {"cell": {"a": 6.689, "c": 5.201}, "sites": [["Mg", "8h", 0.1609, 0.6609, 0], ["Zn", "4a", 0, 0, 0.25]], "relaxed_in": "r²SCAN", "starting_structure": "a calculated one from the Alexandria database"}, "values": {"filled_shells": {"Zn 3d": {"electrons_per_atom": 10.0, "centre_eV": -7.75, "lower_mark_eV": -8.1, "upper_mark_eV": -7.4}}, "states_at_the_fermi_level_per_eV_per_atom": 0.37, "mean_states_per_eV_per_atom_in_ranges_from_the_fermi_level": {"−1.5 to 0 eV": 0.34, "−0.3 to 0 eV": 0.34, "0 to 0.3 eV": 0.37, "0 to 1.5 eV": 0.34}, "shares_at_the_fermi_level_percent": {"Zn 3d": 1, "the rest": 99}, "states_at_the_fermi_level_per_eV_per_atom_of_its_element": {"Zn 3d": 0.006}}, "ground_state": {"method": "r²SCAN", "program": "our DFT code", "energy_above_hull_meV_per_atom": 5, "magnetic_order": "none"}, "notes_on_the_results": {"notes": ["Within 1.5 eV of the Fermi level the density of states, per eV and atom and averaged over about 0.1 eV, is highest (0.39) at +1.45 eV. Within 1.5 eV of the Fermi level it is lowest (0.29) at +1.15 eV.", "The rest of the states lies in shells that aren't named, such as most elements' outer s, or in no orbital, as between the atoms. At the Fermi level it is so large that the named shells are a poor description. Most metals' empty p shells aren't projected on, so their neighbours' counts and shares take in part of that weight.", "The remaining notes are on the crystal's structure and ground state.", "The crystal's relaxation began in space group Ibam with 6 atoms in the primitive cell, and ended within 0.03 Å of the higher symmetry of space group I4/mcm."]}, "run_times": {"this_property": ["Our DFT code, r²SCAN single point with density of states (6 atoms, 9×9×9 k-mesh, 16×16×16 k-mesh for the density of states): 16 s on 16 vCPUs (AMD EPYC)."]}}